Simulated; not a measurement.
{"formula": "K2Se", "space_group": "Fm-3m", "property": "an insulator's optical gap, which is its quasiparticle gap less the exciton's binding", "method": {"name": "G₀W₀ with the Bethe–Salpeter equation, starting from the crystal as relaxed in r²SCAN+rVV10", "program": "dft", "as_run": ["Optical gap by G₀W₀ and the Bethe–Salpeter equation, in the DFT code, from r²SCAN's states on its structure from r²SCAN+rVV10. Spin–orbit coupling, phonons and the ions' screening are left out."], "by_quantity": ["optical gap: G₀W₀ and the Bethe–Salpeter equation, for the lowest exciton, which may be dark or indirect; estimated for the indirect exciton, with the direct one at 3.62 eV"], "in_general": "The lowest singlet exciton's binding energy is taken off G₀W₀'s gap from r²SCAN, which copper can make 1 eV too low. Spin–orbit coupling, phonons and the ions' screening are left out. The result missed 45 measured optical gaps above 3 eV by 0.4 eV on average, against HSE06's 0.8. It was 0.3 eV too high in d⁰ and f⁰ oxides under 5 eV, probably partly because our basis is incomplete, and averaged 0.3 too low above 5 eV. The DFT code calculates the quasiparticle levels and solves the equation. Our own scripts extrapolate both in k-points and basis, subtract the binding from the gap, and use the Wannier–Mott formula for an exciton that is too wide.", "caveats": ["No parameter was fitted to measurement, but r²SCAN is G₀W₀'s usual start here because it came nearest to measured gaps in tests, which may have included this crystal."]}, "notes": ["Optical gap by G₀W₀ and the Bethe–Salpeter equation, in the DFT code, from r²SCAN's states on its structure from r²SCAN+rVV10. Spin–orbit coupling, phonons and the ions' screening are left out."], "values": {"optical_gap_by_G₀W₀_and_the_Bethe–Salpeter_equation_in_eV": "3.54 (estimated for the indirect exciton, with the direct one at 3.62 eV)", "energy_of_the_lowest_direct_exciton_by_G₀W₀_and_the_Bethe–Salpeter_equation_in_eV": 3.62, "excess_of_the_least_direct_gap_over_the_band_gap_by_G₀W₀_before_the_exciton_in_eV": 0.09, "binding_energy_of_the_exciton_that_the_optical_gap_counts_in_eV": 0.56, "band_gap_by_G₀W₀_before_the_exciton_in_eV": 4.1, "is_found_to_have_a_dark_or_weak_lowest_exciton_with_no_bright_line_within_0.4_eV_(counted_as_no_if_its_brightness_isn't_calculated)": false}, "structure": {"cell": {"a": 7.628}, "sites": [["K", "8c", 0.25, 0.25, 0.25], ["Se", "4a", 0, 0, 0]], "relaxed_in": "r²SCAN+rVV10", "starting_structure": "a measured one from the Crystallography Open Database"}, "notes_on_the_results": {"notes": ["Band gap by G₀W₀: 4.10 eV, indirect, from X to Γ. The least direct gap is 4.18 eV, at Γ.", "On r²SCAN's bands, all moved by one shift, the equation binds the lowest singlet exciton by 0.59 eV below the least direct gap, with an electronic permittivity of 2.73 in the random-phase approximation, after numerical corrections to the 0.59 and 0.56 eV that meshes of 216 and 512 k-points give. On G₀W₀'s own levels, by a run on a coarse mesh, that becomes 0.56 eV.", "The lowest singlet (3 states alike) is bright.", "Optical gap: 3.54 eV, with a numerical error of about 0.06 eV. That is an estimate of the indirect exciton's energy. Only the direct exciton is calculated, which lies at 3.62 eV, and the indirect one is taken to be bound as strongly. A compact exciton gains less from an indirect gap, so the real edge may lie somewhat higher. Light makes an indirect exciton only with a phonon, so absorption begins weakly."], "on_the_method": {"caveats": ["Optical gap: 3.54 eV, with a numerical error of about 0.06 eV. That is an estimate of the indirect exciton's energy."], "uncertainty_of_the_calculation": {"optical gap": "0.06 eV"}}}, "run_times": {"this_calculation": ["G₀W₀@r²SCAN quasiparticle energies with their ground state, 6 runs (3 atoms): from 5 s (4 k-points, 269 bands, 100 eV screening cutoff) to 6.8 min (4 k-points, 2,033 bands, 400 eV screening cutoff) on 4 vCPUs, summing to 9.7 min.", "r²SCAN+rVV10 single point with band energies (3 atoms, 5×5×5 k-mesh, bands at 3 k-points): 3 s on 4 vCPUs (Intel Xeon).", "r²SCAN single point, 2 runs (3 atoms): 1 s (7×7×7 k-mesh) and 2 s (5×5×5 k-mesh) on 4 vCPUs.", "r²SCAN single point with band energies, 4 runs (3 atoms): from 1 s (5×5×5 k-mesh, bands at 12 k-points) to 5 s (7×7×7 k-mesh, bands at 53 k-points) on 4 vCPUs, summing to 11 s.", "r²SCAN DFPT permittivity and Born charges with their ground state (3 atoms, 6×6×6 k-mesh, 6×6×6 k-mesh for the field's response in a reduced basis, 10×10×10 k-mesh for the sum of the electric susceptibility): 45 s on 4 vCPUs (Intel Xeon).", "BSE@r²SCAN singlet and triplet excitons with their ground state and RPA screening, 5 runs (3 atoms): from 6 s (4×4×4 k-mesh, 3 valence and 1 conduction band, 89 empty bands in the screening, 50 eV screening cutoff) to 40 s (8×8×8 k-mesh, 3 valence and 1 conduction band, 89 empty bands in the screening, 50 eV screening cutoff) on 16 vCPUs, summing to 77 s.", "BSE@G₀W₀@r²SCAN singlet exciton with its quasiparticle energies and ground state (3 atoms, 6×6×6 k-mesh, 3 valence and 1 conduction band, 252 empty bands in the screening, 100 eV screening cutoff): 56 s on 16 vCPUs (Intel Xeon).", "Together these used 78 vCPU-minutes."]}}